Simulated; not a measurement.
{"formula": "LaF3", "space_group": "Pmmn", "property": "electronic permittivity and Born charges", "method": {"name": "HSE06 perturbation theory, with the ions held, on the structure from r²SCAN", "program": "dft", "known_error": "In our tests of HSE06 on 19 crystals without moments, the electronic permittivity was typically 2% from the measured one, and at worst 35% too low."}, "notes": ["The indices and the reflectance, at normal incidence, hold well below the gap and above the vibrations, and the polarisability is by Clausius and Mossotti's relation. A single permittivity is a mean over directions, and the single index and the reflectance follow from the mean electronic permittivity. The principal indices are listed lowest first, and the birefringence is their spread.", "Tensors have x along a and y in the plane of a and b, and a Born tensor is that of the atom at its site's listed position, with a row for each direction of the field. An element's sites are numbered in the structure's order.", "The structure's stability wasn't tested in HSE06.", "The remaining notes are on the crystal's structure and ground state.", "The gap of a halide in r²SCAN is typically 25 to 35% too narrow, by our tests."], "caution": "The crystal's structure or ground state is in some doubt; see the notes after the results.", "structure": {"origin_choice": 2, "cell": {"a": 4.149, "b": 5.262, "c": 4.642}, "sites": [["La", "2a", 0.25, 0.25, 0.224], ["F", "2b", 0.25, 0.75, 0.116], ["F", "4e", 0.25, 0.0031, 0.6715]], "relaxed_in": "r²SCAN", "starting_structure": "a calculated one from the Materials Project"}, "values": {"electronic_permittivity": 2.82, "refractive_index": 1.68, "principal_refractive_indices": [1.664, 1.678, 1.7], "birefringence": 0.036, "reflectance_below_the_gap": 0.064, "electronic_polarisability_Å3_per_formula_unit": 4.57, "electronic_permittivity_tensor": [[2.89, 0, 0], [0, 2.81, 0], [0, 0, 2.77]], "born_charges_e": [{"site": "La", "mean": 4.16, "tensor": [[4.38, 0, 0], [0, 4.1, 0], [0, 0, 4.01]]}, {"site": "F1", "mean": -1.38, "tensor": [[-1.39, 0, 0], [0, -1.57, 0], [0, 0, -1.16]]}, {"site": "F2", "mean": -1.39, "tensor": [[-1.49, 0, 0], [0, -1.26, 0.33], [0, 0.25, -1.42]]}]}, "measured": ["Measured on LaF3 (P-3c1): refractive index 1.639 (single crystal, at 325 nm, 300 K).", "Measured on LaF3 (P-3c1): refractive index 1.601 (single crystal, at 632.8 nm, 300 K).", "Measured on LaF3 (tysonite, P-3c1): refractive index 1.6 (single crystal)."], "ground_state": {"method": "r²SCAN", "program": "dft", "energy_above_hull_meV_per_atom": 95, "magnetic_order": "none"}, "notes_on_the_results": {"notes": ["The remaining notes are on the crystal's structure and ground state.", "The crystal lies 95 meV per atom above another structure of this formula, a measured one (COD 9017319) in space group P-3c1."]}, "run_times": {"this_property": ["HSE06 single point (8 atoms, 24 k-points): 7 s on 16 vCPUs (AMD EPYC).", "HSE06 DFPT permittivity and Born charges with their ground state (8 atoms, 24 k-points, further k-points of its own for the field's response): 22 s on 16 vCPUs (Intel Xeon).", "Together these used 7.7 vCPU-minutes."]}}